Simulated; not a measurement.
{"formula": "CsK2PuCl5", "space_group": "Immm", "property": "relaxed structure and formation energy", "method": {"name": "r²SCAN+rVV10", "program": "dft", "known_error": "On compounds of Pa to Cm in our tests, with or without rVV10, it missed over 50 measured formation enthalpies by 0.07 to 0.08 eV per atom and 147 volumes by 2.2% on average."}, "notes": ["A learned potential took the relaxation's first steps, and DFT finished it. No distortion of lower symmetry was looked for, except any that an order of spins or orbitals brings, so the crystal may be unstable against one.", "The values with spin–orbit coupling rest on a further run, with no atom moved and the spins started along c. All the others leave it out. With Pa to Cm we haven't tested the coupling's effect on the formation energy against measurement, and it can differ much between functionals and between programs.", "The hull is built from a list of measured and predicted phases of these elements, in the same method. Most of those were relaxed by a learned potential and then loosely by DFT, which in a few left the potential's cell as it was.", "In our tests the cohesive energies of Th to Cm missed by up to 1 eV per atom.", "The density takes Pu's mass number as 244.", "A label such as Cl1 counts that element's sites, in the structure's order.", "The formation energy is relative to bcc Cs, bcc K, distorted δ-Pu (not its usual form, antiferromagnetic in r²SCAN+rVV10, unlike the real metal) and Cl₂ molecules.", "Our list of phases has no other structure of this formula, so none was compared.", "A partly filled 5f shell has several states in r²SCAN, and a calculation can end in one that is up to 0.1 eV per atom above the lowest, with another gap and another ranking of the magnetic orders. In our tests, r²SCAN's volumes for metals with moments on plutonium ran from 6% too small to 10% too large. In our tests, r²SCAN put plutonium's dihalides, Pu₂Cl₅ and Pu₂Br₅ 50 to 150 meV per atom below mixtures of the metal and the trihalide. That is doubtful, since a study of the phase diagram of Pu and PuCl₃ found no lower chloride (Los Alamos report LADC-5728).", "The moments on plutonium are the spins alone, without the orbital moment, which opposes the spin and is usually as large or larger. The real moments on plutonium, and their order, may be quite different, and in many such metals they vanish. With five 5f electrons plutonium's real moment is about 1 μB at most, and with six it is zero, so a larger spin here doesn't mean a larger real moment.", "Plutonium has no stable isotope, so this crystal is radioactive.", "Without a U, r²SCAN+rVV10 can turn an insulating oxide or halide with moments into a metal.", "r²SCAN+rVV10 can give a metal moments that are too large, or that the real one lacks, and can choose the wrong order."], "caution": "Some of these results are doubtful; see the notes after them.", "structure": {"cell": {"a": 5.401, "b": 7.557, "c": 15.167}, "sites": [["Cs", "2a", 0, 0, 0], ["K", "4j", 0.5, 0, 0.2949], ["Pu", "2c", 0.5, 0.5, 0], ["Cl", "2d", 0.5, 0, 0.5], ["Cl", "8l", 0, 0.2494, 0.362]], "relaxed_in": "r²SCAN+rVV10", "before_relaxation": {"source": "a calculated one from the Alexandria database", "space_group": "Immm", "cell": {"a": 5.442, "b": 7.803, "c": 15.391}, "sites": [["Cs", "2a", 0, 0, 0], ["K", "4j", 0.5, 0, 0.2915], ["Pu", "2c", 0.5, 0.5, 0], ["Cl", "2d", 0.5, 0, 0.5], ["Cl", "8l", 0, 0.2456, 0.3642]]}}, "values": {"formation_energy_eV_per_atom": -2.24, "energy_above_hull_meV_per_atom": 76, "cohesive_energy_eV_per_atom": 3.67, "band_gap_eV": 0.0, "states_at_fermi_level_per_eV_per_atom": null, "unenhanced_sommerfeld_coefficient_mJ_per_K2_per_mol_of_atoms": null, "density_g_per_cm3": 3.39, "volume_Å3_per_atom": 34.39, "magnetic_order": "ferromagnetic", "kind_of_order_is_decided_in_this_method": false, "net_moment_μB_per_formula_unit": 5.99, "formation_energy_with_spin_orbit_eV_per_atom": -2.201, "band_gap_with_spin_orbit_eV": 0.0, "states_at_fermi_level_with_spin_orbit_per_eV_per_atom": null, "dimensions_of_bonding": 3, "is_polar": false, "nearest_neighbours_Å": {"Pu–Cl": 2.7, "K–Cl": 3.04, "Cs–Cl": 3.78}, "neighbours": {"Cs": "10 Cl (2 at 3.78 and 8 at 3.91 Å)", "K": "7 Cl (2 at 3.04, 1 at 3.11 and 4 at 3.45 Å)", "Pu": "6 Cl (2 at 2.70 and 4 at 2.82 Å) [PuCl₆ octahedron, angles 84 to 96°]", "Cl1": "2 Pu at 2.70 Å (180° apart), 2 K at 3.11 Å and 2 Cs at 3.78 Å", "Cl2": "1 Pu at 2.82 Å, 3 K (1 at 3.04 and 2 at 3.45 Å) and 2 Cs at 3.91 Å"}, "lowest_mixture_of_other_formulas": [{"formula": "K2PuCl5", "space_group": "Pnma", "share_of_atoms": 0.593, "formation_energy_eV_per_atom": -2.459, "structure_is_from": "the Materials Project"}, {"formula": "CsCl", "space_group": "Pm-3m", "share_of_atoms": 0.222, "formation_energy_eV_per_atom": -2.341, "structure_is_from": "the Materials Project"}, {"formula": "KCl", "space_group": "Fm-3m", "share_of_atoms": 0.148, "formation_energy_eV_per_atom": -2.288, "structure_is_from": "the Materials Project"}, {"formula": "Pu", "share_of_atoms": 0.037}], "energy_above_that_mixture_meV_per_atom": 76}, "notes_on_the_results": {"notes": ["Through its 6 Cl, Pu shares corners with 2 Pu (Pu–Cl–Pu 180°). That count leaves out Cs and K.", "The magnetic order is undecided, since the lowest states are too close to rank with confidence.", "It has no gap, as the valence and conduction bands overlap, by at least 0.07 eV. DFT can miss strong correlation in the 5f bands of plutonium, so the real states at the Fermi level may be quite different.", "With spin–orbit coupling it has no gap, as the valence and conduction bands, of both spins together, overlap by at least 0.11 eV. Without it there is none, as they overlap by at least 0.07 eV. The two overlaps come from different k-points, so a change in them needn't all be the coupling's.", "No value is given for the states at the Fermi level or the Sommerfeld coefficient, since the states vary too steeply with energy there for an average to describe them."]}, "run_times": {"relaxation_and_ground_state": ["The learned potential PET-OMat, first guess at the structure, which DFT may not use (9 atoms): 8 s on 4 vCPUs (AMD EPYC).", "r²SCAN+rVV10 single point, 4 runs (9 atoms, spin-polarised): from 23 s (64 k-points, light settings) to 48 s (72 k-points, light settings) on 4 vCPUs, summing to 2.2 min.", "r²SCAN+rVV10 single point, 8 runs (spin-polarised): from 28 s (18 atoms, 36 k-points, light settings) to 3.0 min (36 atoms, 48 k-points, light settings) on 16 vCPUs, summing to 9.9 min.", "r²SCAN+rVV10 relaxation (9 atoms, 135 k-points, spin-polarised, 7 steps): 2.1 min on 16 vCPUs (Intel Xeon).", "r²SCAN+rVV10 single point with band energies, 3 runs (9 atoms, 320 k-points, spin-polarised): from 43 s (bands at 19 k-points) to 90 s (bands at 13 k-points) on 16 vCPUs (Intel Xeon), summing to 3.5 min.", "r²SCAN+rVV10 single point with density of states (9 atoms, 72 k-points, 576-point k-mesh for the density of states, spin-polarised): 18 s on 16 vCPUs (AMD EPYC).", "r²SCAN+rVV10+SOC single point with density of states (9 atoms, 72 k-points, 576-point k-mesh for the density of states): 4.4 min on 16 vCPUs (Intel Xeon).", "r²SCAN+rVV10+SOC single point with band energies (9 atoms, 72 k-points, bands at 15 k-points): 2.2 min on 16 vCPUs (Intel Xeon).", "Together these used 6.1 vCPU-hours."]}}